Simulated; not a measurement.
{"step": "Pt(CH3)* → Pt* + CH3*", "face": "PtSi(011)", "about": "Part of a network of reactions for the thermal atomic layer deposition of PtSi on itself. The slab was cut from the crystal at rev-vdW-DF2's lattice (a = 5.657, b = 3.626, c = 5.967 Å), and is 8.2 Å thick, with its lowest 50% of atoms held and Si outermost. In rev-vdW-DF2 it had the lowest surface energy of 37 endings of 9 low-index faces that aren't polar, each in its smallest cell, at chemical potentials midway between those of the film's equilibria with its two neighbouring solids. In rev-vdW-DF2's tests of this slab with Cl, CO and an adatom, a finer k-mesh than the energies' moved an energy of adsorption by up to 0.02 eV (1.4%), and more held layers by 0.11 eV (9.7%), where the percentages are of those energies' mean size.", "method": "Plane-wave PAW DFT in our DFT code. rev-vdW-DF2 made the structures and vibrations, from starts that learned potentials proposed, and r²SCAN+rVV10, optB88-vdW and RPBE are single points on those structures. optB88-vdW is close kin to rev-vdW-DF2, so their agreement shows little, and RPBE has no dispersion, so it binds large fragments too weakly. A star marks what is adsorbed. Each fragment is alone in its cell on a clean face, where a film that grows is crowded and rough. Energies are electronic, with no zero-point energy unless they say so. The slab is Pt48Si48, with its lowest 48 atoms held, in a cell of 1.58 nm² by 25 Å, with a dipole correction. Its k-mesh is 2×2 shifted for structures and 2×2 shifted for energies, which are extrapolated from a Gaussian smearing of 0.2 eV. Each energy had a search for lower electronic states. rev-vdW-DF2's also tested for a magnet, and the other methods have spin only where it found one. Wavenumbers are with the slab held still, so by the reduced mass the stretch of a bond to one of its atoms is too low, by up to about half where that atom is much the lighter. Reactants and products are each at their lowest found, and apart, from runs that aren't among those timed here. Atoms count as bonded within 1.22 times the sum of their covalent radii plus 0.1 Å, and hollows of different stacking aren't told apart.", "search": "The learned potential PET-MAD began 18 scans and 40 guesses with the bonds half made, and refined the lowest, which it also tried at 24 other places. Another learned potential climbed from 32 copies of the lowest tops. DFT tried 3 of the lowest paths, and a lower one may exist. Moves between sites and conformers are taken to be faster than the step. One calculator jumped between all these structures, which is the likely cause of any warning on its trajectory's energy.", "known_errors": ["Against 15 barriers of small molecules on Ru, Rh, Ir and NiAl, derived from measurements (three are those of functionals that match molecular beams, one of them RPBE), the mean absolute error was 0.41 eV (46% of the mean size) in rev-vdW-DF2, 0.50 (55%) in r²SCAN+rVV10, 0.35 (39%) in optB88-vdW and 0.16 (18%) in RPBE. On average rev-vdW-DF2 put the 7 from the gas 0.56 eV (77%) too low, the 5 splittings on the surface 0.29 eV (31%) too low and the 3 recombinations 0.28 eV (22%) too high. In rev-vdW-DF2, 29 differences between them of over 0.2 eV (0.87 on average) were 58% off, and 86% had the right sign. So rev-vdW-DF2 missed our pass mark (0.2 eV and 25%, with differences under 50% off and 85% right in sign). RPBE met it. Trends between faces are barely tested. No measured case had a halogen, a precursor or a large ligand, or was on Mo or a silicide.", "In all 26 whole reactions that were checked against tabulated enthalpies (of metal halides, carbonyls and RuO₄), all four methods put the way from the gaseous precursor to the film too far uphill, by a mean 1.6 to 1.9 eV a molecule (47% to 57% of the mean size). Their spread doesn't show this error, and how it's shared among the steps is unknown.", "A random 162 steps were searched again on PET-MAD alone, about three times as hard and from another seed. In rev-vdW-DF2 its top was over 0.1 eV lower (about 14% of a typical barrier) in 24, and that much higher in 11. Only 10 of the lower ones were converged saddles that lead to the products, and those were at most 0.5 eV lower.", "As a test of the program alone, VASP made r²SCAN+rVV10 single points on the same structures for 1099 steps of smaller fragments without spin. Its barriers differed from our DFT code's by a mean 0.004 eV (0.6% of their mean size), and by at most 0.03."], "outcome": "The top is a saddle that was converged on DFT's forces, with a negative curvature along its mode. DFT relaxations from its two sides gave the structures before and after it. Those could stop at 0.05 eV/Å, so either may be a shelf and no true minimum.", "top_above_the_reactants_eV": {"rev-vdW-DF2": 0.36, "r²SCAN+rVV10": 0.33, "optB88-vdW": 0.32, "RPBE": 0.46, "range": "0.14 eV, 38% of their mean size (0.04 eV without RPBE)"}, "reaction_energy_eV": {"rev-vdW-DF2": -0.53, "r²SCAN+rVV10": -0.62, "optB88-vdW": -0.53, "RPBE": -0.22, "range": "0.40 eV, 84% of their mean size (0.09 eV without RPBE)", "signs": "agree"}, "rates": {"about": "By transition-state theory, at kT/h over the highest in free energy of the top and the two sides, with no tunnelling, diffusion or count of equivalent paths. Where two fragments meet, a constant is per site, and is to be multiplied by both coverages. The adsorbate's atoms vibrate harmonically on a rigid slab, with imaginary modes and those under 50 cm⁻¹ raised to that, which understates the entropy of what is loosely bound.", "°C": [200, 300, 400], "forward": {"rev-vdW-DF2_zero_point_change_to_the_top_eV": -0.01, "rev-vdW-DF2_prefactor_over_the_top_at_300_°C_per_s": "5.8e+11", "log10_rate_constant_per_s": {"rev-vdW-DF2": [8.0, 8.7, 9.1], "r²SCAN+rVV10": [8.4, 9.0, 9.4], "optB88-vdW": [8.4, 9.0, 9.4], "RPBE": [7.0, 7.8, 8.4], "range": [1.4, 1.2, 1.0], "range_without_RPBE": [0.4, 0.3, 0.3]}}, "backward": {"rev-vdW-DF2_zero_point_change_to_the_top_eV": -0.03, "rev-vdW-DF2_prefactor_over_the_top_at_300_°C_per_s": "2.7e+12", "log10_rate_constant_per_s": {"rev-vdW-DF2": [3.2, 4.8, 6.0], "r²SCAN+rVV10": [2.7, 4.4, 5.6], "optB88-vdW": [3.6, 5.2, 6.3], "RPBE": [5.5, 6.7, 7.6], "range": [2.8, 2.3, 2.0], "range_without_RPBE": [0.9, 0.8, 0.7]}}}, "in_rev-vdW-DF2": {"apart": {"Pt(CH3)*": "Pt to 2 Pt and 2 Si", "Pt*": "Pt to 4 Pt and 2 Si", "CH3*": "C to 1 Si"}, "along_the_path": {"before": {"eV_against_the_top_on_the_structures_mesh": -0.06, "parting_Pt1–C2_Å": 2.47, "bonded": "Pt to 2 Pt and 2 Si; C to 1 Si"}, "top": {"eV_against_the_top_on_the_structures_mesh": 0.0, "parting_Pt1–C2_Å": 2.85, "bonded": "Pt to 1 Pt and 2 Si; C to 1 Si"}, "after": {"eV_against_the_top_on_the_structures_mesh": -0.1, "parting_Pt1–C2_Å": 3.28, "bonded": "Pt to 1 Pt and 2 Si; C to 1 Si"}}, "at_the_top": {"bonds_to_the_slab_Å": {"Pt1–Si(s)": [2.23, 2.47], "Pt1–Pt(s)": [2.79], "C2–Si(s)": [1.93]}, "own_bonds_Å": {"C2–H3": 1.11, "C2–H4": 1.1, "C2–H5": 1.1}, "bader_charge_e": -1.38, "bader_charges_e": {"Pt1": -0.82, "C2": -0.66, "H3": 0.01, "H4": 0.05, "H5": 0.04}, "work_function_eV": {"clean": 5.07, "with_it": 4.82}, "d_band_centre_of_the_bonded_atoms_when_clean_eV": -3.52, "largest_move_of_a_slab_atom_Å": 0.19, "wavenumbers_cm-1": "23i 81 90 116 150 172 491 699 723 1213 1355 1376 2823 2965 3029", "structure_Å": "Pt1 0.00 0.00 1.53; C2 -2.55 -1.22 1.85; H3 -1.97 -0.77 2.69; H4 -3.50 -0.68 1.80; H5 -2.74 -2.28 2.10; Pt(s) 0.53 -0.95 -1.04; Si(s) -1.69 -1.12 0.13; Si(s) 0.71 1.39 -0.06"}}, "run_times": ["a search for a fragment's poses with the learned potential PET-MAD (101 atoms): 176 s on 16 vCPUs (AMD EPYC).", "a search for a step's saddles with the learned potential PET-MAD (101 atoms): 940 s on 16 vCPUs (AMD EPYC).", "rev-vdW-DF2 search for a saddle and its ends in our DFT code, with the learned potential PET-MAD choosing the steps, 2 runs (101 atoms): 1,220 to 3,257 s each on 16 vCPUs (AMD EPYC, Intel Xeon).", "rev-vdW-DF2 relaxation of a slab in our DFT code (96 atoms): 43 s on 16 vCPUs (AMD EPYC).", "rev-vdW-DF2 single point on a slab in our DFT code, with a search for lower electronic states, 3 runs (96 to 101 atoms): 25 to 686 s each on 16 vCPUs (AMD EPYC, Intel Xeon).", "r²SCAN+rVV10 single point on a slab in our DFT code, with a search for lower electronic states, 2 runs (96 to 101 atoms): 137 to 152 s each on 16 vCPUs (AMD EPYC).", "optB88-vdW single point on a slab in our DFT code, with a search for lower electronic states, 2 runs (96 to 101 atoms): 42 to 72 s each on 16 vCPUs (AMD EPYC, Intel Xeon).", "RPBE single point on a slab in our DFT code, with a search for lower electronic states, 2 runs (96 to 101 atoms): 25 to 36 s each on 16 vCPUs (AMD EPYC).", "searches for saddles and their ends with a learned potential, and not DFT (101 atoms): 14 s on one shared H100.", "rev-vdW-DF2 force constants of an adsorbate by finite differences in our DFT code (101 atoms): 1,035 s on 16 vCPUs (Intel Xeon)."]}